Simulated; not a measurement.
{"formula": "Cs2Th(AsO4)2", "space_group": "I4_1/amd", "property": "elastic stiffness", "method": {"name": "r²SCAN, from the stresses under strains of about 1% with the atoms relaxed, at 0 K", "program": "dft", "known_error": "In our tests of r²SCAN on semiconductors and insulators without moments, the bulk modulus was typically 6% from the measured one (167 crystals), and the shear modulus 4%, mostly too high (57)."}, "notes": ["The constants are the independent ones, in Voigt's notation, with x along a and y in the plane of a and b.", "The first three moduli are a polycrystal's, as Hill's means of Reuss's and Voigt's bounds, and they give the sound speeds and the Debye temperature. The hydrostatic bulk modulus is a single crystal's, in the limit of zero pressure. The minimum conductivity is Cahill's estimate of what vibrations alone would carry in the same solid fully disordered, at high temperature, and isn't the crystal's.", "An elastically stable crystal can still have unstable vibrations.", "The values leave out spin–orbit coupling.", "The remaining notes are on the crystal's structure and ground state.", "The gap in r²SCAN is typically 20 to 30% too narrow, by our tests."], "structure": {"origin_choice": 2, "cell": {"a": 7.367, "c": 18.557}, "sites": [["Cs", "8c", 0, 0, 0], ["Th", "4b", 0, 0.25, 0.375], ["As", "8e", 0, 0.25, 0.1995], ["O", "16h", 0, 0.0663, 0.605], ["O", "16h", 0, 0.0729, 0.2573]], "relaxed_in": "r²SCAN", "starting_structure": "a measured one from the Crystallography Open Database"}, "values": {"bulk_modulus_GPa": 70.1, "shear_modulus_GPa": 27.3, "young_modulus_GPa": 72.5, "poisson_ratio": 0.33, "elastically_stable": true, "elastic_constants_GPa": {"C11": 133, "C12": 47.4, "C13": 42.7, "C33": 104, "C44": 19.1, "C66": 26.5}, "density_g_per_cm3": 5.12, "hydrostatic_bulk_modulus_GPa": 69.5, "bulk_modulus_bounds_GPa": [69.5, 70.7], "shear_modulus_bounds_GPa": [25.8, 28.8], "universal_anisotropy_index": 0.6, "bulk_over_shear_modulus": 2.57, "young_moduli_along_x_y_z_GPa": [108, 108, 83.8], "linear_compressibilities_along_x_y_z_per_TPa": [4.05, 4.05, 6.29], "longitudinal_sound_speed_km_per_s": 4.56, "transverse_sound_speed_km_per_s": 2.31, "mean_sound_speed_km_per_s": 2.59, "debye_temperature_K": 287, "minimum_lattice_thermal_conductivity_W_per_m_K": 0.71}, "ground_state": {"method": "r²SCAN", "program": "dft", "energy_above_hull_meV_per_atom": 0, "magnetic_order": "none"}, "run_times": {"this_property": ["r²SCAN relaxation in a fixed cell for the elastic constants, 5 runs (26 atoms, 36 k-points): from 7 s (1 step) to 31 s (6 steps) on 16 vCPUs (AMD EPYC), summing to 1.9 min."]}}